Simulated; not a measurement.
{"formula": "CoSi3P3", "space_group": "P2_1", "property": "electric field gradients and quadrupole couplings", "method": {"name": "r²SCAN", "program": "dft", "known_error": "In our tests on 74 crystals, 83 quadrupole couplings of various elements lay typically 10% from the measured ones, and within 25% four times in five, though small ones can be far off."}, "notes": ["The gradients are for atoms at rest. Vzz is the tensor's principal value of largest size. A coupling is the size of eQVzz/h, for the isotope's tabulated quadrupole moment Q (Stone, IAEA, INDC(NDS)-0833, 2021). A site's number counts its element's sites in the structure's order.", "The remaining notes are on the crystal's structure and ground state.", "The gap in r²SCAN is typically 20 to 30% too narrow, by our tests."], "caution": "Some of these results are doubtful; see the notes after them.", "structure": {"cell": {"a": 5.903, "b": 5.712, "c": 12.747, "beta": 90.09}, "sites": [["Co", "2a", 0.0077, 0, 0.3784], ["Co", "2a", 0.4811, 0.0687, 0.8852], ["Si", "2a", 0.0633, 0.5362, 0.9276], ["Si", "2a", 0.0792, 0.3691, 0.4542], ["Si", "2a", 0.1734, 0.505, 0.1805], ["Si", "2a", 0.3613, 0.9502, 0.4272], ["Si", "2a", 0.3723, 0.9707, 0.7227], ["Si", "2a", 0.473, 0.9374, 0.1717], ["P", "2a", 0.0253, 0.1264, 0.6738], ["P", "2a", 0.124, 0.1422, 0.9264], ["P", "2a", 0.1315, 0.1106, 0.2196], ["P", "2a", 0.3463, 0.5777, 0.6797], ["P", "2a", 0.4134, 0.6971, 0.9507], ["P", "2a", 0.4391, 0.5527, 0.4277]], "relaxed_in": "r²SCAN", "starting_structure": "a calculated one from the Materials Project"}, "values": {"sites": {"Co1": {"Vzz_1e21_V_per_m2": -3.89, "asymmetry": 0.85, "Vzz_axis": "at 50° to its shortest bond (to Si)", "isotope": "59Co", "quadrupole_coupling_size_MHz": 39.5, "highest_NQR_line_MHz": 7.81}, "Co2": {"Vzz_1e21_V_per_m2": 3.93, "asymmetry": 0.66, "Vzz_axis": "at 51° to its shortest bond (to P)", "isotope": "59Co", "quadrupole_coupling_size_MHz": 40.0, "highest_NQR_line_MHz": 8.16}, "Si1": {"Vzz_1e21_V_per_m2": -1.15, "asymmetry": 0.65}, "Si2": {"Vzz_1e21_V_per_m2": 5.07, "asymmetry": 0.89}, "Si3": {"Vzz_1e21_V_per_m2": -4.9, "asymmetry": 0.24}, "Si4": {"Vzz_1e21_V_per_m2": -4.89, "asymmetry": 0.16}, "Si5": {"Vzz_1e21_V_per_m2": -4.06, "asymmetry": 0.32}, "Si6": {"Vzz_1e21_V_per_m2": -3.9, "asymmetry": 0.63}, "P1": {"Vzz_1e21_V_per_m2": 2.78, "asymmetry": 1.0}, "P2": {"Vzz_1e21_V_per_m2": -3.32, "asymmetry": 0.42}, "P3": {"Vzz_1e21_V_per_m2": -2.79, "asymmetry": 0.7}, "P4": {"Vzz_1e21_V_per_m2": -3.18, "asymmetry": 0.44}, "P5": {"Vzz_1e21_V_per_m2": 3.5, "asymmetry": 0.9}, "P6": {"Vzz_1e21_V_per_m2": 0.61, "asymmetry": 0.32}}}, "ground_state": {"method": "r²SCAN", "program": "dft", "energy_above_hull_meV_per_atom": 0, "magnetic_order": "none"}, "notes_on_the_results": {"notes": ["By Löwdin's projections, Co1's d orbitals hold 8.02 electrons, and dxy + dx²−y² − (dxz + dyz)/2 − dz² is −0.11, with z along the axis of Vzz; Co2's d orbitals hold 8.02 electrons, and dxy + dx²−y² − (dxz + dyz)/2 − dz² is +0.11, with z along the axis of Vzz. These counts move charge from anions to cations, so they compare only between sites with like neighbours, and to about 0.03 electron. A positive imbalance makes Vzz more positive, but uneven p orbitals, which aren't counted, often outweigh it.", "Where the asymmetry is near 1, Vzz's sign and axis say little."]}, "run_times": {"this_property": ["r²SCAN single point with electric field gradients (28 atoms, 100 k-points): 14 s on 16 vCPUs (AMD EPYC).", "r²SCAN single point (28 atoms, 100 k-points): 18 s on 16 vCPUs (AMD EPYC).", "Together these used 8.5 vCPU-minutes."]}}